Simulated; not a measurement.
{"formula": "TaRh5Ga4", "space_group": "P4/mmm", "property": "relaxed structure and formation energy", "method": {"name": "r²SCAN", "program": "dft", "known_error": "On alloys and other crystals with few anions or none in our tests, it missed measured formation enthalpies by 0.05 eV per atom and volumes by 1.5% on average. Its competing phases and elements may have used any of our builds. Put on one zero, their energies agreed within 0.13 meV per atom in nine of ten, but about one magnetic run in fifty ended in another state."}, "notes": ["A learned potential took the relaxation's first steps, and DFT finished it. No distortion of lower symmetry was looked for, except any that an order of spins or orbitals brings, so the crystal may be unstable against one.", "The values with spin–orbit coupling rest on a further run, with no atom moved. All the others leave it out.", "The hull is built from a list of measured and predicted phases of these elements, in the same method. Most of those were relaxed by a learned potential and then loosely by DFT, which in a few left the potential's cell as it was.", "In our tests the cohesive energies of 22 transition metals missed by 0.4 eV per atom on average, and a compound carries its elements' errors in proportion.", "The states at the Fermi level are averaged over about 0.1 eV.", "A label such as Rh1 counts that element's sites, in the structure's order.", "The formation energy is relative to bcc Ta, fcc Rh and α-Ga.", "Our list of phases has no other structure of this formula, so none was compared."], "structure": {"cell": {"a": 2.94, "c": 16.09}, "sites": [["Ta", "1a", 0, 0, 0], ["Rh", "1d", 0.5, 0.5, 0.5], ["Rh", "2h", 0.5, 0.5, 0.118], ["Rh", "2h", 0.5, 0.5, 0.3106], ["Ga", "2g", 0, 0, 0.2113], ["Ga", "2g", 0, 0, 0.4043]], "relaxed_in": "r²SCAN", "before_relaxation": {"source": "a calculated one from the Alexandria database", "space_group": "P4/mmm", "cell": {"a": 2.973, "c": 16.223}, "sites": [["Ta", "1a", 0, 0, 0], ["Rh", "1d", 0.5, 0.5, 0.5], ["Rh", "2h", 0.5, 0.5, 0.1174], ["Rh", "2h", 0.5, 0.5, 0.3102], ["Ga", "2g", 0, 0, 0.2111], ["Ga", "2g", 0, 0, 0.404]]}}, "values": {"formation_energy_eV_per_atom": -0.708, "energy_above_hull_meV_per_atom": 16, "cohesive_energy_eV_per_atom": 5.36, "band_gap_eV": 0.0, "states_at_fermi_level_per_eV_per_atom": 0.33, "unenhanced_sommerfeld_coefficient_mJ_per_K2_per_mol_of_atoms": 0.78, "density_g_per_cm3": 11.63, "volume_Å3_per_atom": 13.91, "magnetic_order": "none", "formation_energy_with_spin_orbit_eV_per_atom": -0.705, "band_gap_with_spin_orbit_eV": 0.0, "states_at_fermi_level_with_spin_orbit_per_eV_per_atom": 0.33, "dimensions_of_bonding": 3, "is_polar": false, "nearest_neighbours_Å": {"Rh–Ga": 2.56, "Ta–Rh": 2.82}, "neighbours": {"Ta": "8 Rh at 2.82 Å and 4 Ta at 2.94 Å [cuboctahedron]", "Rh1": "8 Ga at 2.59 Å and 6 Rh (4 at 2.94 and 2 at 3.05 Å)", "Rh2": "4 Ga at 2.56 Å, 4 Ta at 2.82 Å and 5 Rh (4 at 2.94 and 1 at 3.10 Å)", "Rh3": "8 Ga (4 at 2.57 and 4 at 2.62 Å) and 6 Rh (4 at 2.94, 1 at 3.05 and 1 at 3.10 Å)", "Ga1": "8 Rh (4 at 2.56 and 4 at 2.62 Å) and 4 Ga at 2.94 Å", "Ga2": "8 Rh (4 at 2.57 and 4 at 2.59 Å) and 4 Ga at 2.94 Å"}, "shortest_distances_of_other_pairs_Å": {"Ta–Ga": 3.4}, "lowest_mixture_of_other_formulas": [{"formula": "RhGa", "space_group": "Pm-3m", "share_of_atoms": 0.6, "formation_energy_eV_per_atom": -0.727, "structure_is_from": "the Materials Project"}, {"formula": "Rh2TaGa", "space_group": "I4/mmm", "share_of_atoms": 0.4, "formation_energy_eV_per_atom": -0.717, "structure_is_from": "OQMD"}], "energy_above_that_mixture_meV_per_atom": 16}, "notes_on_the_results": {"notes": ["The relaxed crystal is itself among the listed phases, one from Alexandria.", "No lower state came from starting with parallel or opposed spins. The first, coarse run had moments, which died in the relaxation."]}, "run_times": {"relaxation_and_ground_state": ["The learned potential PET-MAD, first guess at the structure, which DFT may not use (10 atoms): 11 s on 4 vCPUs (Intel Xeon).", "r²SCAN single point, 10 runs: from 5 s (10 atoms, 288 k-points, light settings) to 49 s (20 atoms, 144 k-points, spin-polarised, light settings) on 4 vCPUs, summing to 4.0 min.", "r²SCAN relaxation, 2 runs (10 atoms, 324 k-points, spin-polarised, 6 steps): 26 to 53 s each on 4 vCPUs (Intel Xeon 6975P-C).", "r²SCAN single point with band energies (10 atoms, 507 k-points, bands at 169 k-points): 20 s on 4 vCPUs (Intel Xeon 6975P-C).", "r²SCAN single point with density of states (10 atoms, 162 k-points, 1,296-point k-mesh for the density of states): 11 s on 4 vCPUs (Intel Xeon 6975P-C).", "r²SCAN+SOC single point with density of states (10 atoms, 162 k-points, 1,296-point k-mesh for the density of states): 2.0 min on 4 vCPUs (Intel Xeon Platinum 8259CL).", "Together these used 32 vCPU-minutes."]}}